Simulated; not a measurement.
{"formula": "Gd2Tl", "space_group": "P6_3/mmc", "property": "orbital make-up of the electronic states", "method": {"name": "r²SCAN, with Löwdin's projections of the states", "program": "our DFT code", "known_error": "In our tests on 61 crystals, our DFT code and VASP agreed within 0.05 eV on a centre and 1 point on a share nine times in ten, but another choice of orbitals often changes a share by 10 to 60% of itself, and typically moves a centre by 0.1 eV, or by 0.3 for an early metal's d and 0.7 for a metal's p."}, "notes": ["Our DFT code projects the states on free atoms' orbitals, made orthogonal by Löwdin's method, and our own script averages over energy, so counts and shares are approximate.", "A shell's centre is the mean energy of the middle 80% of its filled states, over all its element's atoms, and its marks are the means around their 10% and 90% points. Its count includes its share of the bonds, so a formally empty shell has one too.", "r²SCAN puts Gd's filled 4f states about 3 eV too high, and its empty ones too low.", "Energies are from the Fermi level, and states are counted down to −12 eV, or −17 for Gd 5d, Tl 6s and Tl 6p. A shell may have gaps between its marks, so its centre is a mean and needn't be a level. Weight in a distant band can pull a mark far out, and the centre too.", "Densities of states are of both spins, and are converged to about 5%, except beside narrow peaks and in dips. Those at the Fermi level are averaged over about 0.1 eV, so beside a steep edge they take in its tail.", "The rest of the states lies in shells that aren't named, such as most elements' outer s, or in no orbital, as between the atoms. Most metals' empty p shells aren't projected on, so their neighbours' counts and shares take in part of that weight.", "The d shell of Gd is wide enough to take in part of the neighbours' states, so its weight in the filled states and at the Fermi level can be too high.", "These states are calculated without spin–orbit coupling, which would split Gd 4f and Tl 6p.", "The remaining notes are on the crystal's structure and ground state.", "r²SCAN can choose the wrong magnetic order in a metal."], "caution": "The crystal's structure or ground state is in some doubt; see the notes after the results.", "structure": {"cell": {"a": 5.457, "c": 6.757}, "sites": [["Gd", "2a", 0, 0, 0], ["Gd", "2c", "1/3", "2/3", 0.25], ["Tl", "2d", "1/3", "2/3", 0.75]], "relaxed_in": "r²SCAN", "starting_structure": "a measured one from the Crystallography Open Database"}, "values": {"filled_shells": {"Gd 5d": {"electrons_per_atom": 2.1, "centre_eV": -1.35, "lower_mark_eV": -5.1, "upper_mark_eV": -0.2}, "Gd 4f": {"electrons_per_atom": 7.0, "centre_eV": -5.6, "lower_mark_eV": -5.7, "upper_mark_eV": -5.5}, "Tl 6s": {"electrons_per_atom": 1.3, "centre_eV": -6.7, "lower_mark_eV": -7.3, "upper_mark_eV": -5.2}, "Tl 6p": {"electrons_per_atom": 2.4, "centre_eV": -1.41, "lower_mark_eV": -2.9, "upper_mark_eV": -0.4}}, "states_at_the_fermi_level_per_eV_per_atom": 0.8, "mean_states_per_eV_per_atom_in_ranges_from_the_fermi_level": {"−1.5 to 0 eV": 1.01, "−0.3 to 0 eV": 0.99, "0 to 0.3 eV": 0.51, "0 to 1.5 eV": 1.29}, "shares_at_the_fermi_level_percent": {"Gd 5d": 77, "Tl 6p": 16, "Gd 4f": 2, "Tl 6s": 1, "the rest": 5}, "states_at_the_fermi_level_per_eV_per_atom_of_its_element": {"Gd 5d": 0.92, "Gd 4f": 0.025, "Tl 6s": 0.016, "Tl 6p": 0.38}}, "ground_state": {"method": "r²SCAN", "program": "our DFT code", "energy_above_hull_meV_per_atom": 0, "magnetic_order": "antiferromagnetic"}, "notes_on_the_results": {"notes": ["Within 1.5 eV of the Fermi level the density of states, per eV and atom and averaged over about 0.1 eV, is highest (9.76) at the upper end of that range. Within 1.5 eV of the Fermi level it is lowest (0.46) at +0.20 eV.", "The remaining notes are on the crystal's structure and ground state.", "In its magnetic order, a distortion strains the crystal by up to 1.0% and shifts atoms by up to 0.04 Å, which is averaged out in the structure that is given."]}, "run_times": {"this_property": ["Our DFT code, r²SCAN single point with density of states (12 atoms, 168 k-points, 840-point k-mesh for the density of states, spin-polarised): 78 s on 16 vCPUs (AMD EPYC)."]}}